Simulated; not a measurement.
{"formula": "MnAu3Zn", "space_group": "P2_1/m", "property": "plasma frequency and Fermi velocity", "method": {"name": "r²SCAN", "program": "The DFT code and BoltzTraP2 26.3.1", "known_error": "In our tests on 28 metals, its plasma frequencies missed the measured ones by 13% in the median and were mostly too high, most of all in the magnets Fe and FeSn, at 1.7 and 2.6 times the measured."}, "notes": ["BoltzTraP2 interpolated the bands from 889 irreducible k-points. The sums over the Fermi surface are at 300 K, without spin–orbit coupling. The plasma frequency is Drude's, unscreened. All electrons are taken to have one mean free path λ, which isn't calculated. Correlations that make electrons heavier are left out.", "These are the figures of the magnetic order that is given, and can change much with that order.", "The remaining notes are on the crystal's structure and ground state.", "r²SCAN can give a metal moments that are too large, or that the real one lacks, and can choose the wrong order."], "caution": "The crystal's structure or ground state is in some doubt; see the notes after the results.", "structure": {"cell": {"a": 4.737, "b": 4.713, "c": 7.703, "beta": 107.96}, "sites": [["Mn", "2e", 0.1229, 0.25, 0.2987], ["Au", "2e", 0.5294, 0.25, 0.113], ["Au", "2e", 0.7244, 0.25, 0.5001], ["Au", "2e", 0.9168, 0.25, 0.889], ["Zn", "2e", 0.3219, 0.25, 0.7038]], "relaxed_in": "r²SCAN", "starting_structure": "a calculated one from the Alexandria database"}, "values": {"plasma_frequency_eV": 5.69, "rms_fermi_velocity_1e5_m_per_s": 8.6, "resistivity_times_mean_free_path_1e-16_ohm_m2": 13.6, "lowest_plasma_frequency_eV": 3.99, "highest_plasma_frequency_eV": 6.4, "resistivity_times_mean_free_path_along_best_axis_1e-16_ohm_m2": 10.8, "resistivity_times_mean_free_path_along_worst_axis_1e-16_ohm_m2": 25.1}, "ground_state": {"method": "r²SCAN", "program": "dft", "energy_above_hull_meV_per_atom": 21, "magnetic_order": "antiferromagnetic"}, "notes_on_the_results": {"notes": ["The plasma frequency is 6.40 eV along b, 6.35 along a and 3.99 normal to the ab plane, with a root mean square of 5.69. On their own k-mesh, these sums have 0.27 states per eV and atom at the Fermi level.", "The resistivity times λ is 10.8 × 10⁻¹⁶ Ω m² along b, 11.4 along a and 25.1 normal to the ab plane, with a harmonic mean of 13.6.", "The remaining notes are on the crystal's structure and ground state.", "Against the structure on which the magnetic orders were first compared, the lowest one's relaxation strains the crystal by up to 1.2% and shifts atoms by up to 0.12 Å."]}, "run_times": {"this_property": ["r²SCAN single point with band energies, 6 runs (10 atoms, 792 k-points, spin-polarised): from 57 s (bands at 128 k-points) to 1.7 min (bands at 445 k-points) on 16 vCPUs (AMD EPYC), summing to 7.8 min.", "BoltzTraP2, band interpolation and Boltzmann transport, 3 runs (10 atoms, 12 bands): from 20 s (128 irreducible k-points) to 25 s (889 irreducible k-points) on 4 vCPUs (AMD EPYC), summing to 69 s.", "Together these used 2.1 vCPU-hours."]}}